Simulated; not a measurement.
{"formula": "C14H34N12O12S4", "space_group": "P-1", "property": "band gap", "method": {"name": "HSE06, without phonons or spin–orbit coupling, but for the values that name the coupling", "program": "dft", "known_error": "In our tests on crystals of molecules or rare-gas atoms, HSE06's gap was 2 to 4.6 eV narrower than our G₀W₀'s and 3.8 narrower than one measured band gap, though 0.3 above one edge of absorption."}, "notes": ["Coordinates of k are in the reciprocal axes of the conventional cell."], "structure": {"cell": {"a": 7.401, "b": 9.694, "c": 9.832, "alpha": 76.35, "beta": 82.81, "gamma": 87.52}, "sites": [["C", "2i", 0.0016, 0.3877, 0.1211], ["C", "2i", 0.0131, 0.2672, 0.2472], ["C", "2i", 0.0487, 0.7039, 0.2215], ["C", "2i", 0.1619, 0.448, 0.0455], ["C", "2i", 0.1643, 0.5591, 0.9262], ["C", "2i", 0.3439, 0.6173, 0.853], ["C", "2i", 0.4908, 0.1052, 0.6228], ["H", "2i", 0.0741, 0.4558, 0.6313], ["H", "2i", 0.105, 0.7385, 0.6737], ["H", "2i", 0.1028, 0.1676, 0.9177], ["H", "2i", 0.1354, 0.2743, 0.2966], ["H", "2i", 0.1601, 0.5419, 0.3559], ["H", "2i", 0.2255, 0.2933, 0.7911], ["H", "2i", 0.2058, 0.8323, 0.0658], ["H", "2i", 0.2182, 0.1152, 0.6059], ["H", "2i", 0.2332, 0.8843, 0.3913], ["H", "2i", 0.2892, 0.4059, 0.0826], ["H", "2i", 0.3265, 0.714, 0.1876], ["H", "2i", 0.3365, 0.729, 0.7993], ["H", "2i", 0.3397, 0.7407, 0.4967], ["H", "2i", 0.3513, 0.2449, 0.4837], ["H", "2i", 0.3532, 0.9637, 0.7827], ["H", "2i", 0.411, 0.0365, 0.2144], ["H", "2i", 0.4436, 0.606, 0.9279], ["O", "2i", 0.0182, 0.9911, 0.3355], ["O", "2i", 0.124, 0.9083, 0.8775], ["O", "2i", 0.2056, 0.0957, 0.1143], ["O", "2i", 0.3115, 0.5548, 0.6129], ["O", "2i", 0.382, 0.4081, 0.3341], ["O", "2i", 0.4533, 0.3766, 0.7873], ["N", "2i", 0.0436, 0.5996, 0.3399], ["N", "2i", 0.1049, 0.2439, 0.8274], ["N", "2i", 0.2067, 0.7595, 0.1583], ["N", "2i", 0.347, 0.84, 0.433], ["N", "2i", 0.3412, 0.1602, 0.5677], ["N", "2i", 0.4791, 0.9925, 0.7318], ["S", "2i", 0.0305, 0.0976, 0.2017], ["S", "2i", 0.4395, 0.5278, 0.7191]], "relaxed_in": "r²SCAN+rVV10", "starting_structure": "a measured one from the Crystallography Open Database"}, "values": {"band_gap_eV": 5.13, "gap_type": "direct", "valence_top_at": "zone-boundary point k = (0.5, 0, 0)", "conduction_bottom_at": "zone-boundary point k = (0.5, 0, 0)", "least_direct_gap_eV": 5.13, "band_gap_with_spin_orbit_eV": 5.13}, "ground_state": {"method": "r²SCAN+rVV10", "program": "dft", "energy_above_hull_meV_per_atom": 86, "band_gap_eV": 4.32, "magnetic_order": "none"}, "notes_on_the_results": {"notes": ["Spin–orbit coupling doesn't change the gap in r²SCAN on this structure, and so is taken not to change HSE06's."]}, "run_times": {"this_property": ["HSE06 single point with band energies (76 atoms, 8 k-points, bands at 6 k-points): 46 s on 32 vCPUs (Intel Xeon).", "r²SCAN single point, 2 runs (76 atoms): 14 s (18 k-points) and 17 s (60 k-points) on 16 vCPUs (AMD EPYC).", "r²SCAN single point with band energies, 2 runs (76 atoms, 18 k-points): 15 s (bands at 38 k-points) and 35 s (bands at 96 k-points) on 16 vCPUs (AMD EPYC).", "r²SCAN+SOC single point with band energies (76 atoms, 18 k-points, with a search for the band edges over many further k-points): 23 s on 16 vCPUs (AMD EPYC).", "Together these used 52 vCPU-minutes.", "Of these, the runs added for a study of the band edges with spin–orbit coupling (methods run: r²SCAN, r²SCAN+SOC) used 28 vCPU-minutes.", "A calculation may also rest on runs that weren't added for it."]}}